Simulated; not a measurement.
{"material": "amorphous SiO₂/largely crystalline HfO₂ with an oxide layer of 75% Ga and 25% Eu", "family": "dipole layers between amorphous silica and largely crystalline hafnia", "design": {"dopant": "Eu", "codopant": "Ga", "share": 75}, "added_cations_1e14_per_cm2": {"Eu": 1.81, "Ga": 5.44}, "method": "Learned potentials made this structure. NEP89 quenched the two films, and PET-MAD relaxed them, and then, with every mass set to 25 u, melted the middle of the stack at 5000 K, held it at 3200 K for 4.5 ps, cooled it to 1400 K in 9 ps and then to 100 K, and relaxed it. r²SCAN in VASP at 420 eV (PAW, Γ point, dipole correction) then relaxed it for up to 12 steps, towards 0.12 eV/Å. Atoms tagged 0 stayed where the potentials put them, and those tagged 2 moved as one body. A threshold shift is the vacuum step of a blank, which is the same stack with a layer of HfO₂, less this stack's. The learned potential is poor for open 4f shells, so it melted Y in place of Eu, and only the DFT relaxation tells the two apart. There Eu is trivalent, with its 4f electrons held in the core, so their levels are left out of the gap. Our DFT code has no PAW file of Eu, Gd or Yb with 4f in the core, so VASP calculated these cells. The undoped ones are our DFT code's.", "check_against_measurements": "This method missed its check: for six elements, differences between mean shifts were 0.32 V off, where 0.25 was allowed and predicting no change gives 0.44. That supports a large change's direction, and not its size. The other quantities are unchecked. No measured shift was compared for Eu. No measured shift was compared for Ga.", "limits": "There is no silicon channel, gate metal or fixed charge, and the layer was put at the interface by hand. The potentials have no explicit long-range electrostatics. PET-MAD's energies favour large dipoles more than r²SCAN's do, so it probably exaggerates differences between layers. The slab's free faces can set its gap. The melt's height is fixed by an assumed volume for each oxide, which the added thickness mostly repeats.", "note": "This is one small glass. Its step scatters from glass to glass by 0.6 to 1.2 V, depending on the layer, so only the mean of many is a prediction. A state's shares are of its weight inside VASP's PAW spheres, and another division would give other shares.", "zero_of_the_shifts": "The blank only adds HfO₂ to HfO₂, which should shift nothing, yet its vacuum step lies 0.26 ± 0.05 V from that of the stack with no layer, for an unknown cause. So the zero of these shifts is unsure by about that much, and those from the blank were mostly more negative than the measured ones. This layer's mean shift is negative from the blank and positive from the stack with no layer, so the calculation doesn't show which way it moves a threshold.", "threshold_shift_of_all_cells_V": {"mean": -0.096, "standard_error": 0.076, "cells": 128, "mean_from_the_stack_with_no_layer": 0.169}, "r2SCAN": {"vacuum_step_hafnia_less_silica_eV": 0.087, "slab_gap_eV": 3.488, "highest_filled_state_shares": {"O": 0.9, "Si": 0.0, "Hf": 0.08, "Eu": 0.0, "Ga": 0.02}, "lowest_empty_state_shares": {"O": 0.58, "Si": 0.4, "Hf": 0.0, "Eu": 0.01, "Ga": 0.01}, "threshold_shift_V": -1.71, "largest_force_left_eV_per_angstrom": 1.152, "dopants": {"Eu": {"effective_coordination_number": 3.79, "oxygen_bond_angstrom": 2.187, "share_of_its_oxygens_on_Si": 0.88, "share_of_its_oxygens_on_Hf": 0.12}, "Ga": {"effective_coordination_number": 4.25, "oxygen_bond_angstrom": 1.889, "share_of_its_oxygens_on_Si": 0.4, "share_of_its_oxygens_on_Hf": 0.64}}, "Si_O_Si_bridges": 39, "oxygens_on_one_Si": 17, "O_O_bonds": 0}, "structure_from_the_learned_potentials": {"cell_angstrom": [10.5, 10.5, 29.0], "elements": "O Si O Si O O O Si Si Si Si O O O O O O O Si O O O O O O O O Si Si O O O Si Si Si Si O O O O O Si O Si Si O O Si O O O Si Si Si O O Si O O O O O O O O O O Si Si O O Si O O O O Hf O Hf O Hf O O O O O O O Hf O O O O Hf O Hf Hf Hf Hf Hf O O O O O O O O Hf Hf O O O O O O O O Hf Hf O O Hf O Hf O O Hf O Hf O Hf O O Hf O Hf O Hf Hf O Hf O O Eu O O Ga O O O Ga O Ga Eu O Ga Ga Ga O O O O O", "tags": "11100011011101111000110011011101001011001111000111100000000100000100000112211211111112122112122122112222121111211122211212222222211211212212112211111111111111111111", "positions_angstrom": [[8.085, 4.227, 11.816], [3.579, 0.619, 12.201], [6.807, 2.285, 10.258], [8.991, 2.382, 6.491], [5.299, 9.043, 7.39], [9.316, 6.219, 5.405], [2.848, 1.174, 13.487], [9.12, 10.034, 11.028], [4.609, 7.704, 7.973], [1.87, 4.761, 11.514], [6.216, 2.254, 11.785], [0.055, 9.759, 15.084], [9.418, 9.768, 7.753], [10.114, 10.343, 12.3], [6.892, 5.582, 9.683], [2.161, 6.331, 11.48], [4.355, 5.167, 9.581], [3.86, 3.095, 8.278], [1.38, 1.75, 6.85], [6.755, 5.609, 5.398], [2.643, 3.984, 12.653], [4.866, 7.657, 9.562], [10.026, 8.776, 5.404], [5.055, 3.831, 6.139], [4.924, 2.174, 16.225], [8.921, 0.802, 9.976], [8.08, 2.36, 7.845], [5.465, 6.208, 10.051], [9.402, 5.13, 11.652], [9.157, 6.324, 12.756], [10.437, 7.407, 7.603], [7.291, 1.85, 13.002], [5.292, 5.45, 6.071], [2.692, 6.386, 6.422], [2.936, 1.293, 9.373], [8.342, 5.941, 9.031], [5.492, 6.402, 11.643], [9.508, 5.599, 10.072], [0.071, 2.704, 6.764], [8.96, 0.892, 5.787], [2.06, 4.12, 9.953], [9.842, 0.083, 13.899], [6.843, 5.711, 13.972], [8.534, 5.876, 14.226], [9.948, 10.167, 6.254], [8.339, 5.241, 7.59], [8.464, 3.611, 5.572], [7.66, 1.439, 9.173], [7.644, 9.694, 11.616], [0.291, 4.35, 11.915], [5.179, 0.988, 11.886], [4.161, 2.634, 6.756], [5.199, 0.071, 7.905], [8.218, 5.172, 5.971], [0.951, 0.298, 6.252], [2.693, 2.35, 6.085], [10.4, 7.28, 5.972], [2.547, 5.174, 7.515], [3.906, 0.121, 8.884], [9.955, 8.923, 10.106], [8.208, 7.57, 8.872], [5.4, 6.366, 7.438], [3.919, 6.022, 5.388], [6.625, 0.3, 8.613], [1.715, 1.569, 8.414], [2.833, 1.498, 10.902], [4.995, 1.237, 6.779], [9.597, 8.398, 8.602], [3.162, 4.442, 8.843], [3.12, 7.67, 7.316], [1.366, 6.71, 5.57], [5.41, 6.121, 14.938], [5.417, 3.59, 12.088], [1.834, 9.706, 23.608], [1.835, 6.208, 23.612], [2.948, 4.475, 17.777], [4.127, 4.353, 19.494], [1.832, 2.705, 23.608], [4.157, 0.947, 19.479], [2.092, 7.695, 18.116], [1.811, 9.77, 17.637], [5.451, 4.313, 17.85], [0.227, 9.729, 19.99], [2.063, 2.972, 15.976], [5.396, 9.7, 20.038], [4.239, 4.458, 21.599], [7.932, 4.922, 18.372], [9.489, 4.463, 21.597], [2.985, 7.956, 23.184], [10.41, 6.3, 19.793], [7.768, 7.657, 18.617], [9.492, 7.956, 21.599], [3.267, 9.653, 16.299], [2.982, 0.956, 23.181], [6.76, 0.958, 21.795], [6.429, 6.234, 18.144], [0.399, 9.706, 22.079], [5.65, 6.207, 22.083], [3.779, 7.887, 19.516], [8.832, 8.884, 16.006], [9.486, 0.962, 21.596], [1.514, 4.458, 21.794], [9.525, 9.71, 23.547], [9.523, 2.71, 23.548], [0.415, 4.492, 18.052], [9.527, 6.208, 23.554], [10.164, 8.739, 17.531], [8.8, 7.063, 15.261], [4.978, 0.131, 16.085], [9.442, 4.315, 19.408], [6.764, 4.459, 21.793], [2.898, 9.723, 19.404], [0.203, 2.687, 19.938], [2.888, 2.718, 19.699], [4.235, 0.957, 21.598], [7.086, 6.207, 23.611], [4.276, 9.708, 23.556], [5.174, 8.012, 18.147], [6.618, 2.637, 17.745], [8.231, 0.958, 23.18], [2.943, 1.111, 17.834], [4.276, 6.205, 23.552], [8.235, 7.957, 23.182], [1.519, 7.957, 21.792], [2.982, 4.455, 23.182], [7.083, 2.71, 23.609], [6.766, 7.956, 21.794], [5.646, 2.709, 22.082], [7.085, 9.706, 23.609], [9.588, 0.94, 19.444], [2.847, 6.009, 19.849], [5.647, 9.706, 22.083], [8.224, 9.978, 19.335], [7.635, 2.402, 16.106], [0.396, 2.708, 22.079], [8.304, 2.449, 18.967], [8.233, 4.458, 23.182], [1.51, 0.957, 21.792], [1.633, 2.684, 18.055], [0.398, 6.208, 22.083], [5.453, 2.669, 19.897], [9.512, 8.202, 19.394], [4.241, 7.963, 21.601], [4.273, 2.707, 23.551], [3.647, 7.576, 12.386], [3.393, 9.58, 11.878], [5.735, 0.722, 18.075], [8.347, 2.676, 14.488], [9.047, 4.384, 14.542], [6.226, 6.497, 16.236], [7.02, 9.562, 16.651], [6.87, 10.409, 13.144], [0.393, 0.979, 17.868], [6.493, 4.985, 12.303], [1.508, 2.746, 13.928], [8.321, 10.062, 14.276], [1.534, 5.955, 18.529], [3.824, 3.668, 16.228], [6.598, 9.393, 18.537], [4.642, 7.281, 14.19], [5.398, 6.099, 19.941], [9.933, 1.713, 14.114], [5.497, 10.231, 14.259], [4.499, 4.812, 15.019]]}, "structure_after_r2SCAN": {"cell_angstrom": [10.5, 10.5, 29.0], "elements": "O Si O Si O O O Si Si Si Si O O O O O O O Si O O O O O O O O Si Si O O O Si Si Si Si O O O O O Si O Si Si O O Si O O O Si Si Si O O Si O O O O O O O O O O Si Si O O Si O O O O Hf O Hf O Hf O O O O O O O Hf O O O O Hf O Hf Hf Hf Hf Hf O O O O O O O O Hf Hf O O O O O O O O Hf Hf O O Hf O Hf O O Hf O Hf O Hf O O Hf O Hf O Hf Hf O Hf O O Eu O O Ga O O O Ga O Ga Eu O Ga Ga Ga O O O O O", "tags": "11100011011101111000110011011101001011001111000111100000000100000100000112211211111112122112122122112222121111211122211212222222211211212212112211111111111111111111", "positions_angstrom": [[8.195, 4.246, 11.745], [3.827, 0.557, 12.161], [6.922, 2.268, 10.306], [8.991, 2.382, 6.491], [5.299, 9.043, 7.39], [9.316, 6.219, 5.405], [3.212, 1.122, 13.512], [9.298, 10.027, 10.971], [4.609, 7.704, 7.973], [1.954, 4.756, 11.512], [6.457, 2.167, 11.88], [0.779, 9.654, 14.666], [9.418, 9.768, 7.753], [10.431, 10.427, 12.08], [6.901, 5.638, 9.74], [2.257, 6.324, 11.47], [4.38, 5.149, 9.553], [3.86, 3.095, 8.278], [1.38, 1.75, 6.85], [6.755, 5.609, 5.398], [2.809, 4.045, 12.645], [4.867, 7.639, 9.559], [10.026, 8.776, 5.404], [5.055, 3.831, 6.139], [5.563, 2.224, 16.085], [8.976, 0.752, 9.907], [8.08, 2.36, 7.845], [5.439, 6.203, 10.117], [9.544, 5.088, 11.54], [9.47, 6.317, 12.612], [10.437, 7.407, 7.603], [7.628, 1.724, 12.993], [5.292, 5.45, 6.071], [2.692, 6.386, 6.422], [2.96, 1.321, 9.374], [8.342, 5.941, 9.031], [5.415, 6.31, 11.718], [9.586, 5.57, 9.964], [0.071, 2.704, 6.764], [8.96, 0.892, 5.787], [2.108, 4.068, 9.964], [10.337, 0.039, 13.708], [7.22, 5.878, 13.843], [8.916, 5.83, 14.093], [9.948, 10.167, 6.254], [8.339, 5.241, 7.59], [8.464, 3.611, 5.572], [7.692, 1.418, 9.169], [7.905, 9.605, 11.672], [0.401, 4.276, 11.82], [5.416, 0.902, 11.908], [4.161, 2.634, 6.756], [5.199, 0.071, 7.905], [8.218, 5.172, 5.971], [0.951, 0.298, 6.252], [2.693, 2.35, 6.085], [10.4, 7.28, 5.972], [2.547, 5.174, 7.515], [3.906, 0.121, 8.884], [10.073, 8.882, 10.059], [8.208, 7.57, 8.872], [5.4, 6.366, 7.438], [3.919, 6.022, 5.388], [6.625, 0.3, 8.613], [1.715, 1.569, 8.414], [2.998, 1.466, 10.918], [4.995, 1.237, 6.779], [9.597, 8.398, 8.602], [3.162, 4.442, 8.843], [3.12, 7.67, 7.316], [1.366, 6.71, 5.57], [5.917, 6.244, 14.955], [5.652, 3.465, 12.328], [2.758, 9.444, 23.518], [2.759, 5.946, 23.522], [3.625, 4.396, 17.837], [4.921, 4.162, 19.472], [2.756, 2.443, 23.518], [5.046, 0.705, 19.416], [2.891, 7.446, 18.184], [2.492, 9.467, 17.736], [6.091, 4.149, 17.733], [1.153, 9.463, 19.877], [2.824, 2.866, 16.047], [6.338, 9.538, 19.958], [5.163, 4.196, 21.509], [8.54, 4.396, 18.322], [10.412, 4.201, 21.507], [3.909, 7.694, 23.094], [11.292, 5.983, 19.74], [8.707, 7.154, 18.746], [10.416, 7.693, 21.509], [3.621, 9.462, 16.172], [3.905, 0.694, 23.091], [7.684, 0.696, 21.705], [7.252, 5.998, 18.087], [1.323, 9.444, 21.989], [6.574, 5.945, 21.993], [4.61, 7.642, 19.488], [9.786, 8.694, 15.838], [10.409, 0.7, 21.506], [2.438, 4.196, 21.704], [10.449, 9.448, 23.457], [10.447, 2.448, 23.458], [1.11, 4.164, 17.983], [10.451, 5.945, 23.464], [11.042, 8.503, 17.434], [9.479, 6.862, 15.177], [5.151, 0.303, 16.137], [10.202, 3.972, 19.339], [7.688, 4.197, 21.703], [3.816, 9.504, 19.368], [1.025, 2.42, 19.869], [3.753, 2.471, 19.593], [5.159, 0.695, 21.508], [8.01, 5.945, 23.521], [5.2, 9.446, 23.466], [6.042, 7.775, 18.154], [7.431, 2.541, 17.753], [9.155, 0.696, 23.09], [3.853, 0.884, 17.708], [5.2, 5.943, 23.462], [9.159, 7.695, 23.093], [2.443, 7.695, 21.702], [3.905, 4.193, 23.092], [8.007, 2.447, 23.52], [7.69, 7.694, 21.704], [6.57, 2.447, 21.992], [8.009, 9.444, 23.519], [10.408, 0.632, 19.406], [3.686, 5.796, 19.9], [6.571, 9.444, 21.993], [9.116, 9.603, 19.372], [8.314, 2.255, 16.085], [1.32, 2.446, 21.989], [9.136, 2.103, 18.9], [9.157, 4.196, 23.092], [2.434, 0.695, 21.702], [2.432, 2.433, 18.019], [1.322, 5.946, 21.993], [6.336, 2.445, 19.781], [10.402, 7.899, 19.337], [5.165, 7.701, 21.511], [5.197, 2.445, 23.461], [3.634, 7.56, 12.725], [3.606, 9.511, 11.877], [6.451, 0.48, 17.85], [8.756, 2.555, 14.388], [9.325, 4.297, 14.36], [6.9, 6.329, 16.207], [8.252, 9.222, 16.777], [7.286, 10.269, 13.286], [1.227, 0.741, 17.833], [6.606, 4.976, 12.333], [1.944, 2.73, 14.079], [8.89, 9.946, 14.224], [2.337, 5.664, 18.531], [4.586, 3.75, 16.261], [7.473, 9.166, 18.45], [5.119, 7.445, 14.321], [6.267, 5.822, 19.871], [10.384, 1.657, 14.026], [5.975, 10.184, 14.457], [4.95, 4.95, 14.97]]}, "run_times": ["melt and quench of 2 cells with the learned potential PET-MAD, 64 runs (164 atoms): 3,142 to 5,667 s each on 4 vCPUs (AMD EPYC).", "r²SCAN relaxation in VASP, 128 runs (164 atoms): 1,102 to 7,473 s each on 16 vCPUs (AMD EPYC, Intel Xeon).", "HSE06 single point in VASP, 4 runs (164 atoms): 1,458 to 1,995 s each on 16 vCPUs (AMD EPYC, Intel Xeon)."]}